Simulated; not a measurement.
{"subject": "A step of wet etching: the Si–Si bond of Si(OH)–Si across the dimer of a nine-atom cage cut from Si(100) and capped with H, attacked in water by F⁻, with 3 further water molecules", "context": "The cluster is a free molecule that stands for one site of silicon, with no lattice to hold it. The etchant is met in ammonium fluoride and buffered HF. Clusters and etchants are crossed systematically, so this needn't be a workable etch, and one step's rate isn't a film's etch rate.", "cluster_smiles": "O[Si:1]12[SiH2][SiH]3[SiH2][SiH]([SiH2]1)[SiH2][SiH:2]2[SiH2]3", "etchant_smiles": "[F-:3]", "numbered_atoms": "1 is the centre, 2 leaves it, and 3 or an atom like it attacks. Protons on N, O, S and halogens are free to move, so the names are of the starting forms.", "total_charge": -1, "method": {"search": "A learned potential (OrbMol-v2), with a correction for the solvent that we fitted to DFT, searched at random for the complexes, intermediates and saddles, with protons passing directly or by way of the other molecules. It kept only paths on which the named etchant breaks the named bond, though a water may bind the centre too, and which leave the cluster's other bonds whole. So an attack by another of the molecules, on another bond or on a capping group may be faster. Most of that search ran on a quicker network that we taught to copy the potential, which then refined the lowest. All structures are closed shells, so no path by way of radicals, or of the solid's own electrons and holes, was searched.", "structures_and_vibrations": "B3LYP-D4 in PySCF, in a C-PCM continuum of water with SMD's radii (but at least 2 Å for metals), then converged the lowest candidates, followed each saddle downhill to both its ends by relaxations in short steps, and gave the vibrations, by differences of its forces. Its basis is def2-SVP on H to F, and def2-TZVP on heavier atoms without the main groups' f functions, with diffuse functions on N, chalcogens and halogens. Every structure, vibration and energy here is from DFT or beyond. ", "energies": "Final energies are single points by PySCF, in the def2-TZVPD basis with density fitting, in SMD's continuum of water at 25 °C, with SMD18's radii for Br and I and at least 2 Å for each metal. Elements past Kr have def2's scalar-relativistic core potentials, and there is no other relativity, no spin–orbit coupling and no counterpoise correction. The second continuum is C-PCM, with 1.2 times the van der Waals radii (1.32 Å for H, and at least 2.4 Å for metals) and no surface tensions. The values in a vacuum are on the same structures. There most ions with two or more negative charges don't bind their last electrons, which only the basis holds in. CCSD(T) is a composite estimate of its basis limit in a vacuum, with ωB97M-V's solvation energy added: Hartree–Fock in quadruple zeta, MP2's correlation extrapolated from triple and quadruple zeta (both by PySCF), and Psi4's DLPNO-CCSD(T) less its local MP2 in triple zeta, with its normal cut-offs, but for a tight one on pairs and looser ones on triples. The bases are jun-cc-pV(n+d)Z for H, B to F and Al to Cl, cc-pwCVnZ for the d block, and aug-cc-pwCVnZ less its highest diffuse shell for the heavier p block, with core potentials from Cu on. The d block's outer cores and the heavier p block's d shells are correlated, and other cores are frozen. On 14 small reactions of ours, the local approximation was 0.014 eV (0.6% of their mean size) from canonical CCSD(T) on average, and at most 0.04 eV (3%), and bound every complex a little too weakly.", "charges_and_bond_orders": "Charges, Wiberg's bond orders (both in intrinsic atomic orbitals) and frontier levels are ωB97M-V's in SMD. Atoms are numbered by their lines in that point's own structure, and angles are in degrees.", "free_energies": "A free energy adds to each method's energy the zero-point and thermal terms of a rigid rotor and harmonic oscillator, with Grimme's free-rotor entropy for soft modes, at 1 mol/L. Each state is the lowest arrangement that was found for it, with no symmetry number or entropy of conformers, so values are for one bond. Changes of conformer and of hydrogen bonds, the moves of protons away from an intermediate's centre or within the reactants' and products' complexes, and a metal's uptake of water are all taken to be fast.", "barriers_and_rates": "The barrier is the largest rise in free energy along the path, from the separate reactants, their complex, or any intermediate that is reached before that rise's top. B3LYP-D4, with estimated thermal terms, judges which minima off the path are so reached. But where such a minimum seemed deep enough to raise the barrier, and its way in lay within about 30 kJ/mol of that top, ωB97M-V at 25 °C settles it for all methods. Every method's barrier is along the path that is lowest by ωB97M-V, which needn't be its own lowest. Rates are Eyring's, with no tunnelling or recrossing. The continuum is that of pure water at 25 °C at every temperature, which is a rough stand-in for a hot or concentrated bath, and its own entropy is counted in the energy. Bringing molecules together costs a gas's entropy here, so a barrier from the separate reactants probably grows too fast with temperature, by roughly 15 kJ/mol in 100 K, and these rates give no reliable activation energy."}, "known_errors": "These calculations missed their check against measurements, in every method. On 31 measured rates of molecules in water, ωB97M-V's barriers are 13 kJ/mol (17%) off on average, which is over a hundredfold in rate. It orders 49 of 53 clearly different pairs of molecules' rates rightly, but its differences are about as far off as the measured ones are large. Against 19 etch rates of Si, Ge and their compounds, each taken as one site's barrier, it's 27 kJ/mol (30%) off, and orders only 16 of 21 clear pairs rightly, so it doesn't predict selectivities. Its 22 activation energies are 30 kJ/mol (51%) too low on average. No molecule tested an oxidation, fluoride's attack on Si, or any bond of Si or Ge but Si–O, and nothing tested HfO₂, ZrO₂, a low-k film or any III–V compound but AlN. For Si–Si and Si–H bonds, ωB97M-V's barriers are 4 kJ/mol (5%) off on average against five etch rates of silicon, in baths with no oxidant. In our own tests, three new searches in place of the one, with an earlier and less thorough way of following them up, moved 102 barriers by 4 kJ/mol (6%) on average, 13 of them by over 10, and by at most 26. Converging and vibrating the structures again in a triple-zeta basis on every atom moved 21 smaller cases' barriers by 1.2 kJ/mol (1.4%) on average, and by at most 4. The forces leave out the grid's response. Adding it, on a finer grid, moved 34 structures' free energies by 0.3 kJ/mol on average (0.4% of a typical barrier), and by at most 3.", "separate_reactants": {"about": "The zero of every level is the cluster alone at 1 mol/L, and the etchant together with its waters at 1 mol/L, each in the continuum.", "cluster": {"centre": "Si2", "centre's_charge": 0.56, "centre's_neighbours": [{"atoms": "Si2–Si8", "group": "SiH(Si)(Si), which leaves", "length_ang": 2.385, "bond_order": 0.92, "charge": -0.01}, {"atoms": "Si2–O1", "group": "OH", "length_ang": 1.675, "bond_order": 0.75, "charge": -0.89, "hydrogen_bonds_accepted": 0, "angle_from_the_leaving_atom": 115}, {"atoms": "Si2–Si3", "group": "SiH₂(Si)", "length_ang": 2.351, "bond_order": 0.97, "charge": 0.21, "angle_from_the_leaving_atom": 105}, {"atoms": "Si2–Si10", "group": "SiH₂(Si)", "length_ang": 2.359, "bond_order": 0.94, "charge": 0.19, "angle_from_the_leaving_atom": 104}], "highest_filled_eV": -8.771, "lowest_empty_eV": 0.024}, "etchant_with_its_waters": {"molecules": "F⁻ + 3 H₂O", "highest_filled_eV": -11.043, "imaginary_modes_counted_as_real_per_cm": ["44i"]}}, "mechanism": "associative: the centre takes a new group, and the bond breaks afterwards", "lowest_path_found": [{"point": "the reactants' complex", "molecules": "Si₉H₁₄O + F⁻ + 3 H₂O", "free_energy_at_25_C_kJ_per_mol": {"ωB97M-V": 19.1, "PBE0-D3(BJ)": 17.1, "r²SCAN-D4": 12.7, "LC-ωPBE-D3(BJ)": 21.6, "ωB97M-V in C-PCM": 20.1}, "energy_without_thermal_terms_by_ωB97M-V_kJ_per_mol": -52.4, "centre": "Si2", "centre's_charge": 0.56, "centre's_neighbours": [{"atoms": "Si2–Si9", "group": "SiH(Si)(Si), which leaves", "length_ang": 2.387, "bond_order": 0.92, "charge": -0.0}, {"atoms": "Si2–O1", "group": "OH", "length_ang": 1.659, "bond_order": 0.78, "charge": -0.91, "hydrogen_bonds_accepted": 1, "angle_from_the_leaving_atom": 116}, {"atoms": "Si2–Si3", "group": "SiH₂(Si)", "length_ang": 2.36, "bond_order": 0.94, "charge": 0.17, "angle_from_the_leaving_atom": 104}, {"atoms": "Si2–Si7", "group": "SiH₂(Si)", "length_ang": 2.355, "bond_order": 0.96, "charge": 0.21, "angle_from_the_leaving_atom": 105}]}, {"point": "saddle 1", "what": "Between the two ends of its descents, Si2–F11 forms.", "unstable_mode_per_cm": "80i", "that_mode_mostly_changes": ["Si2–F11"], "free_energy_at_25_C_kJ_per_mol": {"ωB97M-V": 35.1, "PBE0-D3(BJ)": 46.2, "r²SCAN-D4": 34.8, "LC-ωPBE-D3(BJ)": 50.8, "ωB97M-V in C-PCM": 31.2}, "energy_without_thermal_terms_by_ωB97M-V_kJ_per_mol": -38.4, "centre": "Si2", "centre's_charge": 0.72, "centre's_neighbours": [{"atoms": "Si2–Si9", "group": "SiH(Si)(Si), which leaves", "length_ang": 2.378, "bond_order": 0.9, "charge": 0.0}, {"atoms": "Si2–O1", "group": "OH", "length_ang": 1.675, "bond_order": 0.75, "charge": -0.91, "hydrogen_bonds_accepted": 0, "angle_from_the_leaving_atom": 124}, {"atoms": "Si2–Si3", "group": "SiH₂(Si)", "length_ang": 2.418, "bond_order": 0.85, "charge": 0.1, "angle_from_the_leaving_atom": 99}, {"atoms": "Si2–Si7", "group": "SiH₂(Si)", "length_ang": 2.358, "bond_order": 0.92, "charge": 0.17, "angle_from_the_leaving_atom": 108}, {"atoms": "Si2–F11", "group": "F", "length_ang": 2.126, "bond_order": 0.2, "charge": -0.65, "hydrogen_bonds_accepted": 2, "angle_from_the_leaving_atom": 79}]}, {"point": "intermediate 1", "what": "an adduct", "molecules": "Si₉H₁₄OF⁻ + 3 H₂O", "free_energy_at_25_C_kJ_per_mol": {"ωB97M-V": 25.5, "PBE0-D3(BJ)": 32.8, "r²SCAN-D4": 25.7, "LC-ωPBE-D3(BJ)": 40.1, "ωB97M-V in C-PCM": 20.9}, "energy_without_thermal_terms_by_ωB97M-V_kJ_per_mol": -46.6, "centre": "Si2", "centre's_charge": 0.81, "centre's_neighbours": [{"atoms": "Si2–Si9", "group": "SiH(Si)(Si), which leaves", "length_ang": 2.387, "bond_order": 0.89, "charge": -0.03}, {"atoms": "Si2–O1", "group": "OH", "length_ang": 1.716, "bond_order": 0.67, "charge": -0.86, "hydrogen_bonds_accepted": 1, "angle_from_the_leaving_atom": 123}, {"atoms": "Si2–Si3", "group": "SiH₂(Si)", "length_ang": 2.369, "bond_order": 0.91, "charge": 0.17, "angle_from_the_leaving_atom": 108}, {"atoms": "Si2–Si7", "group": "SiH₂(Si)", "length_ang": 2.472, "bond_order": 0.78, "charge": 0.05, "angle_from_the_leaving_atom": 96}, {"atoms": "Si2–F11", "group": "F", "length_ang": 1.842, "bond_order": 0.34, "charge": -0.65, "hydrogen_bonds_accepted": 1, "angle_from_the_leaving_atom": 87}]}, {"point": "saddle 2", "what": "Between the two ends of its descents, Si2–Si9 breaks.", "unstable_mode_per_cm": "45i", "that_mode_mostly_changes": ["Si2–Si9"], "free_energy_at_25_C_kJ_per_mol": {"ωB97M-V": 31.4, "PBE0-D3(BJ)": 42.4, "r²SCAN-D4": 37.2, "LC-ωPBE-D3(BJ)": 58.9, "ωB97M-V in C-PCM": 23.7}, "energy_without_thermal_terms_by_ωB97M-V_kJ_per_mol": -32.7, "centre": "Si2", "centre's_charge": 1.05, "centre's_neighbours": [{"atoms": "Si2–Si9", "group": "SiH(Si)(Si), which leaves", "length_ang": 3.303, "bond_order": 0.21, "charge": -0.39}, {"atoms": "Si2–O1", "group": "OH", "length_ang": 1.675, "bond_order": 0.71, "charge": -0.87, "hydrogen_bonds_accepted": 1, "angle_from_the_leaving_atom": 80}, {"atoms": "Si2–Si3", "group": "SiH₂(Si)", "length_ang": 2.357, "bond_order": 0.93, "charge": 0.15, "angle_from_the_leaving_atom": 81}, {"atoms": "Si2–Si7", "group": "SiH₂(Si)", "length_ang": 2.356, "bond_order": 0.93, "charge": 0.16, "angle_from_the_leaving_atom": 82}, {"atoms": "Si2–F11", "group": "F", "length_ang": 1.685, "bond_order": 0.53, "charge": -0.59, "hydrogen_bonds_accepted": 1, "angle_from_the_leaving_atom": 175}], "other_imaginary_modes_counted_as_real_per_cm": ["6i"]}, {"point": "intermediate 2", "what": "an intermediate with the bond broken and a new group on the centre", "molecules": "Si₉H₁₄OF⁻ + 3 H₂O", "free_energy_at_25_C_kJ_per_mol": {"ωB97M-V": 18.7, "PBE0-D3(BJ)": 31.1, "r²SCAN-D4": 20.6, "LC-ωPBE-D3(BJ)": 49.5, "ωB97M-V in C-PCM": 8.8}, "energy_without_thermal_terms_by_ωB97M-V_kJ_per_mol": -52.4, "centre": "Si2", "centre's_charge": 1.12, "centre's_neighbours": [{"atoms": "Si2–Si9", "group": "SiH(Si)(Si), which leaves", "length_ang": 4.469, "bond_order": 0, "charge": -0.42}, {"atoms": "Si2–O1", "group": "OH", "length_ang": 1.649, "bond_order": 0.8, "charge": -0.9, "hydrogen_bonds_accepted": 1, "angle_from_the_leaving_atom": 95}, {"atoms": "Si2–Si3", "group": "SiH₂(Si)", "length_ang": 2.367, "bond_order": 0.92, "charge": 0.14, "angle_from_the_leaving_atom": 68}, {"atoms": "Si2–Si7", "group": "SiH₂(Si)", "length_ang": 2.36, "bond_order": 0.94, "charge": 0.16, "angle_from_the_leaving_atom": 67}, {"atoms": "Si2–F11", "group": "F", "length_ang": 1.651, "bond_order": 0.59, "charge": -0.6, "hydrogen_bonds_accepted": 0, "angle_from_the_leaving_atom": 158}]}, {"point": "saddle 3", "what": "Between the two ends of its descents, H15 moves from O1 to Si9.", "unstable_mode_per_cm": "1028i", "that_mode_mostly_changes": ["O1–H15", "Si9–H15"], "free_energy_at_25_C_kJ_per_mol": {"ωB97M-V": 36.3, "PBE0-D3(BJ)": 38.3, "r²SCAN-D4": 20.5, "LC-ωPBE-D3(BJ)": 56.1, "ωB97M-V in C-PCM": 25.8}, "energy_without_thermal_terms_by_ωB97M-V_kJ_per_mol": -15.9, "centre": "Si2", "centre's_charge": 1.15, "centre's_neighbours": [{"atoms": "Si2–Si9", "group": "SiH(Si)(Si), which leaves", "length_ang": 3.941, "bond_order": 0, "charge": -0.21}, {"atoms": "Si2–O1", "group": "OH", "length_ang": 1.628, "bond_order": 0.82, "charge": -0.94, "hydrogen_bonds_accepted": 2, "angle_from_the_leaving_atom": 47}, {"atoms": "Si2–Si3", "group": "SiH₂(Si)", "length_ang": 2.364, "bond_order": 0.91, "charge": 0.13, "angle_from_the_leaving_atom": 86}, {"atoms": "Si2–Si7", "group": "SiH₂(Si)", "length_ang": 2.362, "bond_order": 0.91, "charge": 0.14, "angle_from_the_leaving_atom": 88}, {"atoms": "Si2–F11", "group": "F", "length_ang": 1.648, "bond_order": 0.6, "charge": -0.59, "hydrogen_bonds_accepted": 0, "angle_from_the_leaving_atom": 154}], "other_changing_bonds": [{"atoms": "O1–H15", "length_ang": 1.247, "bond_order": 0.38}, {"atoms": "Si9–H15", "length_ang": 1.846, "bond_order": 0.53}], "other_imaginary_modes_counted_as_real_per_cm": ["11i"]}, {"point": "the products' complex", "molecules": "Si₉H₁₄OF⁻ + 3 H₂O", "free_energy_at_25_C_kJ_per_mol": {"ωB97M-V": -56.9, "PBE0-D3(BJ)": -37.8, "r²SCAN-D4": -59.0, "LC-ωPBE-D3(BJ)": -38.3, "ωB97M-V in C-PCM": -59.6}, "energy_without_thermal_terms_by_ωB97M-V_kJ_per_mol": -120.5, "centre": "Si2", "centre's_charge": 1.16, "centre's_neighbours": [{"atoms": "Si2–Si9", "group": "SiH₂(Si)(Si), which leaves", "length_ang": 4.622, "bond_order": 0, "charge": 0.21}, {"atoms": "Si2–O1", "group": "O", "length_ang": 1.587, "bond_order": 1.01, "charge": -1.05, "hydrogen_bonds_accepted": 2}, {"atoms": "Si2–Si3", "group": "SiH₂(Si)", "length_ang": 2.368, "bond_order": 0.89, "charge": 0.12}, {"atoms": "Si2–Si7", "group": "SiH₂(Si)", "length_ang": 2.368, "bond_order": 0.89, "charge": 0.12}, {"atoms": "Si2–F11", "group": "F", "length_ang": 1.661, "bond_order": 0.56, "charge": -0.61, "hydrogen_bonds_accepted": 0}]}], "barrier": {"at_25_C_kJ_per_mol": {"ωB97M-V": 36.3, "PBE0-D3(BJ)": 46.2, "r²SCAN-D4": 37.2, "LC-ωPBE-D3(BJ)": 58.9, "ωB97M-V in C-PCM": 31.2}, "range_over_the_methods_kJ_per_mol": 27.7, "that_range_as_percent_of_ωB97M-V's_barrier": 76, "by_ωB97M-V_it_runs": "from the separate reactants to saddle 3", "its_parts_by_ωB97M-V_kJ_per_mol": {"energy_in_a_vacuum": -126.3, "the_continuum": 110.4, "zero_point_energy": -4.4, "thermal_enthalpy": -1.7, "minus_T_times_entropy": 58.2}, "the_same_rise_by_the_structures'_B3LYP-D4_kJ_per_mol": 37.5}, "rates": [{"celsius": 25, "barrier_by_ωB97M-V_kJ_per_mol": 36.3, "log10_of_the_rate_per_second_with_1_mol_per_L_of_etchant": {"ωB97M-V": 6.4, "PBE0-D3(BJ)": 4.7, "r²SCAN-D4": 6.3, "LC-ωPBE-D3(BJ)": 2.5, "ωB97M-V in C-PCM": 7.3}, "log10_of_the_dilute_rate_constant_from_the_separate_reactants_by_ωB97M-V_L_per_mol_s": 6.4}, {"celsius": 80, "barrier_by_ωB97M-V_kJ_per_mol": 47.2, "log10_of_the_rate_per_second_with_1_mol_per_L_of_etchant": {"ωB97M-V": 5.9, "PBE0-D3(BJ)": 4.3, "r²SCAN-D4": 5.8, "LC-ωPBE-D3(BJ)": 2.6, "ωB97M-V in C-PCM": 6.5}}], "net_reaction": {"about": "That bond's reaction with the neutral reagent, between separate molecules in the continuum with no explicit water, each at 1 mol/L but for water, which is pure. Against eight measured equilibria, ωB97M-V's net reactions are 28 kJ/mol (109%) too favourable for the four in which HF replaces a borate's OH, and 6 (47%) off on average for the rest. Against the NBS tables (Wagman et al., J. Phys. Chem. Ref. Data 11, Suppl. 2, 1982), ωB97M-V in SMD hydrates a lone HF 14 kJ/mol (43%) too weakly, and a water 4 kJ/mol (16%) too strongly, which by itself makes the side with HF too high.", "smiles": "F + O[Si]12[SiH2][SiH]3[SiH2][SiH]([SiH2][SiH]1[SiH2]3)[SiH2]2 >> O[Si]1(F)[SiH2][SiH]2[SiH2][SiH2][SiH2][SiH]([SiH2]2)[SiH2]1", "free_energy_at_25_C_kJ_per_mol": {"ωB97M-V": -107.1, "PBE0-D3(BJ)": -84.9, "r²SCAN-D4": -102.9, "LC-ωPBE-D3(BJ)": -94.4, "CCSD(T)": -96.8, "ωB97M-V in C-PCM": -107.3}, "energy_without_thermal_terms_by_ωB97M-V_kJ_per_mol": -138.5}, "other_saddles_or_held_points": {"about": "These are the structures' own B3LYP-D4 energies, with no thermal terms, above the reactants' complex. None is on the paths above.", "list": [{"between": ["the reactants' complex", "an adduct"], "is_a_saddle": true, "energy_kJ_per_mol": 76.4, "changing_bonds_ang": ["Si–O 2.18", "F–H 1.34", "O–H 1.07"]}]}, "starts_in_the_search": 9685, "series": ["A bond across the dimer of a nine-atom cage cut from Si(100) and capped with H, in which what changes is the centre's groups", "Si–Si bonds of a centre with OH in cages cut from silicon, in which what changes is the site", "Si(OH)–Si across the dimer of a nine-atom cage cut from Si(100) and capped with H with each etchant"], "structures_ang": {"the separate cluster": ["O 1.632 2.404 2.066", "Si 0.720 1.364 1.121", "Si -0.657 0.031 2.483", "Si -0.992 -1.826 1.080", "Si -2.160 -1.159 -0.849", "Si -1.082 0.624 -1.941", "Si 1.153 0.042 -2.372", "Si 1.981 -0.185 -0.182", "Si 1.240 -2.302 0.526", "Si -0.736 2.389 -0.426", "H 2.243 3.008 1.614", "H 0.052 -0.396 3.721", "H -1.915 0.724 2.873", "H -1.702 -2.949 1.753", "H -3.542 -0.747 -0.473", "H -2.273 -2.315 -1.782", "H -1.847 1.025 -3.154", "H 1.828 1.151 -3.103", "H 1.306 -1.205 -3.169", "H 3.453 0.009 -0.069", "H 1.387 -3.340 -0.531", "H 1.971 -2.763 1.740", "H -0.075 3.524 -1.130", "H -1.987 2.892 0.205"], "the reactants' complex": ["O -0.938 2.112 -0.934", "Si -0.543 0.836 0.051", "Si 1.693 0.093 -0.081", "Si 1.511 -2.072 0.819", "Si 0.817 -1.963 3.063", "Si -1.161 -0.711 3.289", "Si -0.844 1.404 2.317", "Si -2.817 -1.548 1.849", "Si -1.828 -1.153 -0.249", "Si -0.270 -2.903 -0.467", "F -0.339 1.889 -3.346", "O 2.097 2.769 -3.084", "O -0.138 -0.679 -3.773", "O 1.190 4.029 -0.731", "H -0.731 2.016 -1.929", "H 2.644 0.963 0.663", "H 2.163 -0.006 -1.493", "H 2.761 -2.876 0.707", "H 0.596 -3.344 3.577", "H 1.888 -1.342 3.893", "H -1.576 -0.653 4.719", "H 0.316 2.149 2.877", "H -2.068 2.232 2.511", "H -3.137 -2.985 2.072", "H -4.070 -0.761 2.030", "H -2.812 -1.076 -1.365", "H -0.808 -4.195 0.040", "H 0.167 -3.105 -1.876", "H 1.181 2.402 -3.231", "H 2.641 1.998 -2.866", "H -0.201 0.299 -3.605", "H 0.615 -0.974 -3.241", "H 1.631 3.651 -1.525", "H 0.368 3.503 -0.679"], "saddle 1": ["O 0.114 1.921 -1.542", "Si 0.254 0.540 -0.605", "Si 2.596 0.147 -1.064", "Si 3.348 -1.175 0.730", "Si 2.194 -3.220 0.796", "Si -0.125 -2.875 0.621", "Si -0.503 -1.580 -1.307", "Si -0.779 -1.432 2.354", "Si 0.353 0.544 1.771", "Si 2.562 0.171 2.485", "F -1.795 0.840 -0.123", "O -3.622 0.938 -1.984", "O -2.443 3.327 0.619", "O -2.254 3.295 -2.260", "H -0.769 2.330 -1.674", "H 2.909 -0.506 -2.374", "H 3.439 1.387 -1.030", "H 4.818 -1.428 0.786", "H 2.646 -4.092 -0.328", "H 2.510 -3.948 2.059", "H -0.835 -4.188 0.627", "H 0.296 -2.135 -2.440", "H -1.935 -1.662 -1.710", "H -2.258 -1.253 2.353", "H -0.397 -1.958 3.696", "H -0.262 1.743 2.408", "H 3.361 1.431 2.542", "H 2.642 -0.463 3.832", "H -3.441 0.251 -2.643", "H -2.944 0.794 -1.270", "H -2.195 2.386 0.458", "H -2.458 3.688 -0.285", "H -2.185 3.679 -3.146", "H -2.844 2.507 -2.350"], "intermediate 1": ["O 1.773 1.102 1.601", "Si 1.103 -0.117 0.595", "Si 1.681 -2.412 0.515", "Si 0.057 -3.271 -0.963", "Si -2.000 -3.425 0.161", "Si -2.523 -1.366 1.157", "Si -0.646 -0.522 2.294", "Si -2.637 0.279 -0.511", "Si -0.396 0.342 -1.206", "Si -0.130 -1.563 -2.561", "F 2.475 0.234 -0.583", "O 3.049 2.754 -1.499", "O 0.142 3.332 1.637", "O 0.825 4.324 -0.821", "H 2.595 1.475 1.244", "H 3.035 -2.725 -0.032", "H 1.581 -3.110 1.830", "H 0.418 -4.597 -1.547", "H -1.917 -4.484 1.209", "H -3.070 -3.845 -0.791", "H -3.788 -1.492 1.941", "H -0.283 -1.438 3.425", "H -1.151 0.720 2.972", "H -3.584 -0.012 -1.625", "H -3.061 1.574 0.100", "H -0.065 1.578 -1.973", "H 1.125 -1.477 -3.363", "H -1.250 -1.794 -3.519", "H 2.828 1.851 -1.189", "H 2.266 3.300 -1.263", "H 0.700 2.520 1.698", "H -0.772 3.013 1.680", "H 1.080 5.249 -0.683", "H 0.540 4.002 0.071"], "saddle 2": ["O 0.045 0.513 2.052", "Si -0.313 0.692 0.425", "Si 1.479 0.398 -1.076", "Si 1.175 -1.386 -2.570", "Si -0.994 -1.299 -3.459", "Si -2.593 -1.640 -1.776", "Si -2.503 0.137 -0.247", "Si -1.998 -3.437 -0.397", "Si -0.047 -2.594 0.612", "Si 1.416 -3.212 -1.125", "F -0.414 2.373 0.482", "O -0.107 2.426 4.107", "O 1.790 4.083 0.756", "O 1.999 4.190 3.499", "H 0.147 -0.422 2.301", "H 2.713 0.157 -0.272", "H 1.691 1.690 -1.799", "H 2.168 -1.279 -3.682", "H -1.141 -2.360 -4.498", "H -1.228 0.006 -4.144", "H -3.953 -1.695 -2.392", "H -3.138 1.371 -0.804", "H -3.279 -0.227 0.974", "H -1.942 -4.719 -1.169", "H -3.130 -3.604 0.568", "H 0.244 -3.659 1.654", "H 2.853 -3.221 -0.707", "H 1.205 -4.508 -1.846", "H -0.061 1.762 3.388", "H 0.627 3.051 3.914", "H 1.007 3.517 0.611", "H 2.522 3.596 0.346", "H 1.963 4.197 2.511", "H 1.796 5.100 3.763"], "intermediate 2": ["O 1.285 -2.588 -0.447", "Si 0.070 -1.737 -1.166", "Si -1.625 -1.180 0.389", "Si -2.572 0.946 0.068", "Si -2.357 1.551 -2.188", "Si -0.092 1.924 -2.672", "Si 1.074 -0.113 -2.553", "Si 0.890 3.303 -1.045", "Si 0.946 2.086 0.975", "Si -1.344 2.395 1.448", "F -0.687 -2.758 -2.219", "O 2.625 -0.849 1.429", "O 0.599 -4.103 1.609", "O 1.293 -2.181 3.417", "H 1.044 -3.222 0.295", "H -1.060 -1.281 1.763", "H -2.663 -2.246 0.264", "H -4.024 0.862 0.415", "H -2.929 0.501 -3.079", "H -3.127 2.803 -2.443", "H 0.032 2.442 -4.068", "H 2.468 0.113 -2.080", "H 1.164 -0.748 -3.901", "H 0.182 4.625 -1.080", "H 2.262 3.600 -1.573", "H 1.471 3.212 1.860", "H -1.935 3.767 1.305", "H -1.701 1.979 2.844", "H 2.316 -1.438 0.710", "H 2.138 0.002 1.266", "H 0.835 -3.478 2.344", "H 1.152 -4.887 1.747", "H 0.488 -1.677 3.612", "H 1.783 -1.626 2.755"], "saddle 3": ["O -0.439 -1.378 0.426", "Si -0.220 -1.234 -1.180", "Si 2.043 -0.835 -1.736", "Si 2.673 1.375 -1.233", "Si 1.208 2.822 -2.359", "Si -0.968 2.550 -1.524", "Si -1.678 0.382 -2.096", "Si -0.952 2.892 0.803", "Si 0.383 1.243 1.825", "Si 2.545 1.791 1.077", "F -0.617 -2.688 -1.845", "O 0.240 -3.499 1.967", "O -3.014 -1.690 1.455", "O -2.268 -3.966 2.982", "H -0.112 -0.382 1.102", "H 2.914 -1.805 -1.011", "H 2.230 -1.069 -3.197", "H 4.058 1.588 -1.752", "H 1.240 2.559 -3.827", "H 1.651 4.231 -2.154", "H -1.871 3.525 -2.209", "H -1.692 0.258 -3.583", "H -3.067 0.136 -1.609", "H -0.546 4.315 1.026", "H -2.370 2.804 1.269", "H 0.375 1.595 3.293", "H 2.995 3.201 1.298", "H 3.578 0.932 1.734", "H 0.614 -4.193 1.403", "H 0.043 -2.744 1.354", "H -2.129 -1.543 1.052", "H -2.877 -2.485 2.013", "H -1.348 -3.900 2.624", "H -2.622 -4.789 2.612"], "the products' complex": ["O 1.135 0.868 1.700", "Si -0.156 1.768 1.505", "Si -2.172 0.589 1.903", "Si -2.799 -0.769 0.092", "Si -2.947 0.542 -1.849", "Si -0.853 1.477 -2.344", "Si -0.187 2.883 -0.584", "Si 0.656 -0.264 -2.799", "Si 0.780 -1.912 -1.129", "Si -1.327 -2.553 -0.312", "F -0.187 2.997 2.622", "O 1.389 -1.390 2.992", "O 3.411 0.962 0.417", "O 4.027 -1.345 1.948", "H 2.508 0.971 0.865", "H -2.053 -0.252 3.129", "H -3.296 1.544 2.131", "H -4.142 -1.359 0.377", "H -3.951 1.626 -1.651", "H -3.409 -0.296 -2.992", "H -0.974 2.292 -3.591", "H -1.154 4.021 -0.557", "H 1.156 3.455 -0.895", "H 0.212 -0.923 -4.061", "H 2.019 0.288 -3.044", "H 1.448 -3.115 -1.704", "H -1.963 -3.440 -1.327", "H -1.145 -3.358 0.930", "H 1.223 -0.525 2.501", "H 0.851 -2.050 2.531", "H 3.233 0.717 -0.503", "H 1.621 -1.425 -0.011", "H 3.909 -0.564 1.364", "H 3.137 -1.461 2.350"]}, "run_times": ["search by a learned potential (OrbMol-v2) plus a model of solvation (34 atoms): 881 s on 32 vCPUs (AMD EPYC).", "convergence of saddles, with the descents to their ends, by B3LYP-D4 in C-PCM water, in PySCF, 12 runs (34 atoms): 120 to 5,314 s each on 16 vCPUs (AMD EPYC, Intel Xeon).", "relaxation of the lowest candidates by B3LYP-D4 in C-PCM water, in PySCF, 6 runs (24 to 34 atoms): 134 to 1,388 s each on 16 vCPUs (AMD EPYC).", "vibrations by B3LYP-D4 in C-PCM water, in PySCF, 16 runs (24 to 34 atoms): 649 to 1,302 s each on 32 vCPUs (AMD EPYC, Intel Xeon).", "def2-TZVPD single points in PySCF, in four functionals in SMD water, and in ωB97M-V also in C-PCM and a vacuum, 9 runs (26 to 34 atoms): 692 to 1,653 s each on 8 vCPUs (AMD EPYC, Intel Xeon).", "search by a learned potential (OrbMol-v2) plus a model of solvation, 3 runs (10 to 26 atoms): 40 to 658 s each on 16 vCPUs (AMD EPYC, Intel Xeon).", "relaxation of the lowest candidates by B3LYP-D4 in C-PCM water, in PySCF, 2 runs (2 to 10 atoms): 12 to 149 s each on 4 vCPUs (AMD EPYC, Intel Xeon).", "vibrations by B3LYP-D4 in C-PCM water, in PySCF, 2 runs (2 to 10 atoms): 7 to 75 s each on 4 vCPUs (AMD EPYC, Intel Xeon).", "search by a learned potential (OrbMol-v2) plus a model of solvation (2 atoms): 11 s on 4 vCPUs (AMD EPYC).", "def2-TZVPD single points in PySCF, in four functionals in SMD water, and in ωB97M-V also in C-PCM and a vacuum, 3 runs (2 to 24 atoms): 11 to 795 s each on 4 vCPUs (AMD EPYC, Intel Xeon)."]}